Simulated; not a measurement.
{"formula": "NaVO2F2", "space_group": "P2_1", "property": "point defect", "of": {"defect": "O vacancy", "site": ["O", "2a", 0.2162, 0.0427, 0.5582]}, "method": {"name": "HSE06 supercell at one k-point, with the atoms held where r²SCAN left them after a search in PBEsol, and corrected for its size", "program": "VASP 6.6.1, with our DFT code for the band gap and the permittivities, and pydefect 0.10.1 for the correction", "known_error": "Seven anion vacancies' levels were 0.5 eV from measured ones on average."}, "notes": ["Charges from +2 to 0 were calculated, in a supercell of 72 atoms whose images lie 9.5 Å apart. There, at one mean-value k-point, away from Γ, VASP relaxed five defect structures with PBEsol, and then, with r²SCAN, the best at each charge that the defect held. A relaxation stops, often at its first step in the second functional, once it is predicted to gain under 4 meV more in the first or 8 meV in the second, and that gain is counted. One that runs out of steps may have up to 50 meV left. The size correction (after Kumagai and Oba) uses a static permittivity of 6 to 23 by axis. Of two sites it is on the one that is lowest at a charge of +2, by 0.67 eV in PBEsol. Its other charges were started only there, and on another site its levels may differ.", "In such a compound of V, HSE06's gap may be too wide as well as too narrow, and the levels' depths err with it.", "The remaining notes are on the crystal's structure and ground state.", "In a chromate or an alkali metal's vanadate, the gap in r²SCAN can be too wide, as four were by 15 to 23% in our tests."], "caution": "Some of these results are doubtful; see the notes after them.", "values": {"host_band_gap_eV": 3.86, "stable_charges": [2, 1, 0], "further_charges_may_be_stable": true, "transition_levels": [{"charges": "+2/+1", "above_valence_band_eV": 2.45, "below_conduction_band_eV": 1.41}, {"charges": "+1/0", "above_valence_band_eV": null, "below_conduction_band_eV": null}]}, "structure": {"cell": {"a": 6.38, "b": 3.532, "c": 7.151, "beta": 109.55}, "sites": [["Na", "2a", 0.1294, 0, 0.2143], ["V", "2a", 0.3638, 0.0394, 0.7854], ["O", "2a", 0.2162, 0.0427, 0.5582], ["O", "2a", 0.4065, 0.5116, 0.8598], ["F", "2a", 0.1237, 0.9988, 0.8873], ["F", "2a", 0.3587, 0.4985, 0.2423]], "relaxed_in": "r²SCAN", "starting_structure": "a measured one from the Crystallography Open Database"}, "ground_state": {"method": "r²SCAN", "program": "our DFT code", "energy_above_hull_meV_per_atom": 0, "magnetic_order": "none"}, "notes_on_the_results": {"notes": ["VASP then ran HSE06 on two of the defect's structures and on the perfect cell, with the atoms held. Those are the states that were stable in r²SCAN or might become so, and the hybrid hasn't tested any other charge. The valence-band top is the perfect cell's highest level, moved by r²SCAN's step from its k-point to the true top, and the gap of 3.9 eV is HSE06's by our DFT code.", "As the Fermi level rises through the gap, the defect's charge goes from +2 to +1, then 0. (+2/+1) lies 2.45 eV above the valence-band top and 1.41 eV below the conduction-band bottom. (+1/0) isn't settled: at a charge of 0, a further electron may well be held like the one before it, but this method can't show by how much. It isn't known whether the defect can turn negative.", "Counting from the valence-band top, the study from r²SCAN's energies, in the same gap, has (+2/+1) at 2.44 eV; (+1/0) not settled. That study's energy at a charge of +1 isn't plain r²SCAN's, whose self-interaction tends to spread a carrier. The trapped electron's energy is taken from its orbital, as calculated in the same structure without that carrier.", "At a charge of +2, its nearest V (at first 1.58 Å away) moves about 0.6 Å outwards. At a charge of +1, with one unpaired electron and 59% of the atoms' spin on one V, its nearest V (at first 1.58 Å away) moves about 0.6 Å outwards.", "At a charge of +2, HSE06 leaves a force of 1.4 eV/Å, net of any in the perfect cell, on an atom, so that state might gain up to some tenths of an eV by relaxing. With self-interaction taken out, the study in r²SCAN traps an electron 1.42 eV from the conduction-band bottom, at a charge of +1. Methods can differ by half an eV or more on such a carrier, even on one structure.", "The study in r²SCAN has these doubts, which the hybrid hasn't tested. With the Fermi level at the conduction-band bottom, F on O's site and a distant vacancy of F together cost 1.1 eV less, so there this vacancy may turn into such a pair."]}, "run_times": {"this_property": ["Our DFT code, r²SCAN single point (12 atoms, 60 k-points): 9 s on 4 vCPUs (AMD EPYC).", "Our DFT code, HSE06 single point with band energies (12 atoms, 60 k-points, bands at 4 k-points): 59 s on 16 vCPUs (AMD EPYC).", "Our DFT code, r²SCAN single point with band energies (12 atoms, 128 k-points, bands at 4 k-points): 13 s on 4 vCPUs (AMD EPYC).", "Our DFT code, r²SCAN DFPT Γ-point phonons, permittivity and Born charges with their ground state (12 atoms, 60 k-points, further k-points of its own for the field's response): 30 s on 16 vCPUs (AMD EPYC).", "pydefect, finite-size charge corrections, 11 runs: 2 to 6 s each on 4 vCPUs, summing to 39 s.", "Its runs, timed or not, include those on the perfect crystal, and the semilocal search for the defect's structures."]}}